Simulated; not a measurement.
{"material": "In(101) on SrMoO₄(112) (scheelite structure)", "family": "metal films on oxides and halides", "design": {"metal": "In(101)", "substrate": "SrMoO4(112)"}, "interface": "In(101) on SrMoO₄(112) (scheelite structure)", "metal_structure": "body-centred tetragonal", "model": "A clean film on a clean face, at 0 K. It is strained to a common cell with at least six of its atoms to a layer, and never to a smaller one or a multiple of that, even where the two lattices match, so it usually meets the face at many different sites. The work of adhesion is the work to part them, or twice the metal's surface energy if that is less. The contact angle follows from it by the Young–Dupré equation.", "method": "r²SCAN+rVV10 with PAW at 450 eV, in the DFT code. The learned potential PET-MAD searched for the face's reconstruction and the film's placing, and DFT relaxed the lowest that it found, with the ceramic's lower half held and the film's outer layers rigid. There is no dipole correction. Each material's crystal and surface energy, and an insulator's band edges, were calculated once beforehand, and aren't among this design's timed runs.", "check_against_measurements": {"summary": "The work of adhesion was compared with published wetting, mostly read at second hand (Harding 1970, Ogino 1973, Li 1992, Gladkikh 2015, and others). Nearly all is of liquid drops, whose works were divided by 0.78, the median ratio of the liquids' measured tensions to the calculated surface energies. On 46 pairs, changes were 0.73 J/m² off, against 0.84 for predicting none, but changes of substrate alone were no better than predicting none, and Fe, Co and Ni on silica came out about 1 J/m² too low. So the least change is supported only for a change of metal. A single contact angle, fitted to all pairs, does better, at 0.60. Pairs that reacted in the laboratory were left out, though some are allowed here, such as Ti on MgO. The angle was not scored, and the height and the barrier are unchecked. Three pairs that were found later, on Y₂O₃ and BaTiO₃, were missed by 0.4 to 0.6 J/m², and leave those figures nearly as they are. Only 16 of the listed crystals were compared, so the rest are unchecked, as are films of Sb, Bi and compounds.", "properties": {"work of adhesion": {"bar": "missed, with an error in a change of 0.73 J/m² where at most 0.45 was allowed, and 73% of signs right where 80% were needed", "least_change_taken_as_resolved": "0.8 J/m²"}}, "failed": {"a work of adhesion's change between two substrates": "an error in a change of 0.68 J/m², against a bar of 0.45 and 0.60 for predicting no change"}}, "known_limit": "The work to part is the strained film's, while the metal's surface energy is the unstrained one. The contact angle, the cap on the work of adhesion and any interface energy therefore mix the two, and may be biased where the strain changes the film's area by over 5%, as it does in this cell. The size of that bias wasn't calculated.", "warnings": ["To fit the cell, the film is strained by over 7% in one direction, far more than a thick film would hold. The work to part is that strained film's, while the metal's surface energy, which sets the contact angle and caps the work of adhesion, is the unstrained one.", "A barrier below about 1 eV may be no barrier at all, since r²SCAN's Fermi level stops near its own conduction edge, which lies up to 0.8 eV below HSE06's.", "There is no Hubbard U, and no spin unless the metal is a magnet, so electrons that pass to the oxide's cations are poorly described."], "work_of_adhesion_J_per_m2": 0.47, "work_to_part_J_per_m2": 0.47, "work_to_part_before_sides_relax_J_per_m2": 0.54, "work_to_part_by_PET_MAD_J_per_m2": 0.3, "given_back_as_sides_relax_J_per_m2": {"film": 0.03, "ceramic": 0.05}, "contact_angle_degrees": 95, "metal_surface_energy_J_per_m2": 0.52, "ceramic_surface_energy_mean_of_both_faces_J_per_m2": 0.75, "first_layer_above_highest_ceramic_atom_angstrom": 2.07, "first_layer_to_nearest_ceramic_atom": {"In–O": {"least_angstrom": 2.35, "mean_angstrom": 3.28, "film_atoms": 12, "film_atoms_near_the_least": 3, "near_means_within_angstrom": 0.35}, "In–Sr": {"least_angstrom": 3.63, "mean_angstrom": 4.34, "film_atoms": 12, "film_atoms_near_the_least": 2, "near_means_within_angstrom": 0.35}, "In–Mo": {"least_angstrom": 3.74, "mean_angstrom": 4.35, "film_atoms": 12, "film_atoms_near_the_least": 5, "near_means_within_angstrom": 0.35}}, "in_the_top_angstrom_of_a_cell_of_the_bare_face": "2 O", "area_angstrom2": 107.5, "film_principal_strains": [0.0327, -0.0864], "angle_as_laid_between_film_shortest_in_plane_bond_and_face_shortest_repeat_degrees": 12.2, "k_mesh": [3, 3, 1], "electron_barrier_with_HSE06_edges_eV": 0.87, "ceramic_HSE06_gap_on_its_mesh_eV": 5.23, "barrier_range_over_the_middle_atoms_eV": 0.54, "barrier_definition": "The bulk's HSE06 conduction edge, lined up on the electrostatic potential at the slab's middle atoms, less the slab's r²SCAN+rVV10 Fermi level. The range is the span of those atoms' line-ups. That span is between single sites of a thin, relaxed slab, and isn't the mean's error. In 173 test designs the innermost atoms alone moved the mean by at most about 0.25 eV.", "bulk_HSE06_and_r2SCAN_edges_seconds_on_16_CPUs": 236, "crystals": ["SrMoO₄ is indexed in I41/a, with a = 5.385 Å, c = 11.894 Å, as DFT relaxed it. It started from the Crystallography Open Database's entry 4001303, which PET-MAD relaxed first."], "structure_relaxed_by_PET_MAD": {"cell_angstrom": [[-7.615, 7.061, 0.0], [-7.615, -7.061, 0.0], [0.0, 0.0, 31.331]], "elements": ["O", "O", "O", "O", "O", "O", "O", "O", "Sr", "Sr", "Mo", "Mo", "Sr", "Sr", "Mo", "Mo", "O", "O", "O", "O", "O", "O", "O", "O", "O", "O", "O", "O", "O", "O", "O", "O", "Mo", "Mo", "Sr", "Sr", "Sr", "Sr", "Mo", "Mo", "O", "O", "O", "O", "O", "O", "O", "O", "O", "O", "O", "O", "O", "O", "O", "O", "Sr", "Sr", "Mo", "Mo", "Sr", "Sr", "Mo", "Mo", "O", "O", "O", "O", "O", "O", "O", "O", "In", "In", "In", "In", "In", "In", "In", "In", "In", "In", "In", "In", "In", "In", "In", "In", "In", "In", "In", "In", "In", "In", "In", "In", "In", "In", "In", "In", "In", "In", "In", "In", "In", "In", "In", "In", "In", "In", "In", "In", "In", "In", "In", "In", "In", "In", "In", "In"], "positions_angstrom": [[-9.287, -0.771, 5.5], [-1.672, -0.771, 5.5], [-8.986, -4.62, 6.338], [-8.986, 2.441, 6.338], [-7.15, 4.608, 6.568], [-7.15, -2.454, 6.568], [-6.095, 1.98, 6.823], [-6.095, -5.081, 6.823], [-3.707, 2.868, 7.239], [-11.322, 2.868, 7.239], [-9.571, -0.568, 7.163], [-1.956, -0.568, 7.163], [-13.449, -0.481, 7.258], [-5.834, -0.481, 7.258], [-7.544, -4.057, 7.159], [-7.544, 3.004, 7.159], [-3.451, 0.44, 7.301], [-11.066, 0.44, 7.301], [-10.024, -2.161, 7.852], [-2.409, -2.161, 7.852], [-0.489, 0.089, 7.988], [-8.104, 0.089, 7.988], [-5.3, 4.401, 8.649], [-5.3, -2.66, 8.649], [-7.912, -4.037, 8.914], [-7.912, 3.024, 8.914], [-5.249, 0.282, 9.538], [-12.864, 0.282, 9.538], [-3.442, 2.499, 9.692], [-11.057, 2.499, 9.692], [-9.989, -0.118, 10.152], [-2.374, -0.118, 10.152], [-5.711, 4.433, 10.372], [-5.711, -2.628, 10.372], [-7.615, -6.159, 10.372], [-7.615, 0.902, 10.372], [-9.519, -2.629, 10.372], [-9.519, 4.433, 10.372], [-3.808, 0.902, 10.372], [-11.423, 0.902, 10.372], [-7.132, 5.458, 10.662], [-7.125, -1.596, 10.652], [-6.064, 2.844, 11.099], [-6.082, -4.212, 11.104], [-11.889, -2.013, 11.225], [-4.279, -2.023, 11.243], [-9.185, -4.751, 11.875], [-9.156, 2.354, 11.929], [-4.18, 0.932, 12.122], [-11.809, 0.942, 12.113], [-9.025, -1.82, 12.757], [-9.012, 5.24, 12.821], [-7.175, 0.432, 12.97], [-14.71, 0.42, 12.972], [-6.086, 4.867, 13.51], [-6.101, -2.135, 13.559], [-11.329, -1.224, 13.496], [-3.712, -1.177, 13.524], [-9.545, -4.693, 13.611], [-9.59, 2.35, 13.646], [-5.759, 2.417, 13.558], [-5.766, -4.586, 13.541], [-7.604, -1.165, 13.619], [-7.55, 5.887, 13.615], [-11.005, -3.696, 13.919], [-11.027, 3.382, 13.932], [-2.252, 0.758, 14.304], [-10.006, 0.751, 14.218], [-8.12, -4.069, 14.425], [-8.164, 2.889, 14.6], [-8.053, -0.998, 15.298], [-7.863, 6.043, 15.326], [-11.37, 2.006, 17.453], [-14.49, 1.661, 17.514], [-15.044, -1.392, 17.594], [-10.626, 4.96, 17.47], [-13.883, 4.607, 17.671], [-17.274, 3.82, 17.58], [-17.416, 0.836, 16.898], [-12.809, 7.263, 16.699], [-16.277, 6.806, 17.413], [-11.876, -0.984, 17.406], [-20.432, 3.099, 17.629], [-8.23, 2.724, 17.01], [-13.11, 1.327, 20.345], [-16.348, 0.68, 20.347], [-9.214, 4.795, 20.319], [-12.35, 4.292, 20.429], [-15.596, 3.596, 20.324], [-18.792, 2.973, 20.411], [-11.864, 7.2, 19.726], [-14.924, 6.558, 20.323], [-18.122, 5.953, 20.311], [-13.625, -1.653, 20.394], [-14.417, 9.52, 20.327], [-9.927, 1.841, 20.305], [-11.208, 0.853, 23.132], [-14.381, 0.264, 23.132], [-7.4, 4.383, 23.132], [-10.573, 3.795, 23.132], [-13.746, 3.206, 23.132], [-16.919, 2.618, 23.132], [-9.939, 6.737, 23.132], [-13.112, 6.149, 23.132], [-16.285, 5.56, 23.132], [-19.458, 4.972, 23.132], [-12.477, 9.091, 23.132], [-15.65, 8.502, 23.132], [-12.027, 2.675, 25.831], [-15.2, 2.087, 25.831], [-15.835, -0.856, 25.831], [-11.393, 5.617, 25.831], [-14.566, 5.029, 25.831], [-17.739, 4.44, 25.831], [-18.373, 1.498, 25.831], [-13.931, 7.971, 25.831], [-17.104, 7.383, 25.831], [-12.662, -0.267, 25.831], [-20.912, 3.852, 25.831], [-8.854, 3.264, 25.831]]}, "structure_relaxed_by_DFT": {"cell_angstrom": [[-7.615, 7.061, 0.0], [-7.615, -7.061, 0.0], [0.0, 0.0, 31.331]], "elements": ["O", "O", "O", "O", "O", "O", "O", "O", "Sr", "Sr", "Mo", "Mo", "Sr", "Sr", "Mo", "Mo", "O", "O", "O", "O", "O", "O", "O", "O", "O", "O", "O", "O", "O", "O", "O", "O", "Mo", "Mo", "Sr", "Sr", "Sr", "Sr", "Mo", "Mo", "O", "O", "O", "O", "O", "O", "O", "O", "O", "O", "O", "O", "O", "O", "O", "O", "Sr", "Sr", "Mo", "Mo", "Sr", "Sr", "Mo", "Mo", "O", "O", "O", "O", "O", "O", "O", "O", "In", "In", "In", "In", "In", "In", "In", "In", "In", "In", "In", "In", "In", "In", "In", "In", "In", "In", "In", "In", "In", "In", "In", "In", "In", "In", "In", "In", "In", "In", "In", "In", "In", "In", "In", "In", "In", "In", "In", "In", "In", "In", "In", "In", "In", "In", "In", "In"], "positions_angstrom": [[-9.287, -0.771, 5.5], [-1.672, -0.771, 5.5], [-8.986, -4.62, 6.338], [-8.986, 2.441, 6.338], [-7.15, 4.608, 6.568], [-7.15, -2.454, 6.568], [-6.095, 1.98, 6.823], [-6.095, -5.081, 6.823], [-3.707, 2.868, 7.239], [-11.322, 2.868, 7.239], [-9.571, -0.568, 7.163], [-1.956, -0.568, 7.163], [-13.449, -0.481, 7.258], [-5.834, -0.481, 7.258], [-7.544, -4.057, 7.159], [-7.544, 3.004, 7.159], [-3.451, 0.44, 7.301], [-11.066, 0.44, 7.301], [-10.024, -2.161, 7.852], [-2.409, -2.161, 7.852], [-0.489, 0.089, 7.988], [-8.104, 0.089, 7.988], [-5.3, 4.401, 8.649], [-5.3, -2.66, 8.649], [-7.912, -4.037, 8.914], [-7.912, 3.024, 8.914], [-5.249, 0.282, 9.538], [-12.864, 0.282, 9.538], [-3.442, 2.499, 9.692], [-11.057, 2.499, 9.692], [-9.989, -0.118, 10.152], [-2.374, -0.118, 10.152], [-5.711, 4.433, 10.372], [-5.711, -2.628, 10.372], [-7.615, -6.159, 10.372], [-7.615, 0.902, 10.372], [-9.519, -2.629, 10.372], [-9.519, 4.433, 10.372], [-3.808, 0.902, 10.372], [-11.423, 0.902, 10.372], [-7.141, 5.458, 10.604], [-7.135, -1.598, 10.6], [-6.055, 2.836, 11.068], [-6.067, -4.217, 11.081], [-11.892, -1.993, 11.204], [-4.279, -1.999, 11.213], [-9.185, -4.747, 11.79], [-9.161, 2.35, 11.847], [-4.189, 0.937, 12.104], [-11.81, 0.95, 12.098], [-9.054, -1.811, 12.694], [-9.04, 5.25, 12.75], [-7.17, 0.425, 12.89], [-14.707, 0.421, 12.895], [-6.116, 4.849, 13.388], [-6.12, -2.177, 13.426], [-11.336, -1.246, 13.533], [-3.729, -1.207, 13.548], [-9.556, -4.71, 13.537], [-9.585, 2.346, 13.581], [-5.783, 2.406, 13.585], [-5.778, -4.612, 13.592], [-7.605, -1.18, 13.537], [-7.564, 5.887, 13.541], [-11.022, -3.724, 13.852], [-11.03, 3.364, 13.883], [-2.239, 0.734, 14.183], [-9.968, 0.741, 14.154], [-8.145, -4.082, 14.368], [-8.177, 2.897, 14.524], [-8.01, -1.024, 15.213], [-7.846, 6.043, 15.244], [-11.482, 1.95, 17.558], [-14.633, 1.761, 17.514], [-15.134, -1.346, 17.544], [-10.715, 4.888, 17.427], [-13.99, 4.751, 17.703], [-17.281, 3.878, 17.508], [-17.512, 0.825, 16.933], [-12.844, 7.27, 16.535], [-16.363, 6.864, 17.321], [-12.028, -0.991, 17.096], [-20.349, 3.081, 17.536], [-8.204, 2.755, 17.066], [-13.167, 1.369, 20.239], [-16.495, 0.65, 20.18], [-9.172, 4.735, 20.207], [-12.306, 4.344, 20.295], [-15.615, 3.584, 20.222], [-18.765, 2.977, 20.307], [-12.046, 7.279, 19.505], [-14.996, 6.583, 20.259], [-18.19, 5.96, 19.945], [-13.592, -1.61, 20.227], [-14.392, 9.543, 20.182], [-9.913, 1.803, 20.255], [-11.166, 0.871, 22.947], [-14.339, 0.283, 22.947], [-7.359, 4.402, 22.947], [-10.532, 3.814, 22.947], [-13.705, 3.225, 22.947], [-16.878, 2.637, 22.947], [-9.897, 6.756, 22.947], [-13.07, 6.167, 22.947], [-16.243, 5.579, 22.947], [-19.416, 4.99, 22.947], [-12.435, 9.11, 22.947], [-15.608, 8.521, 22.947], [-11.986, 2.694, 25.646], [-15.159, 2.106, 25.646], [-15.793, -0.837, 25.646], [-11.351, 5.636, 25.646], [-14.524, 5.048, 25.646], [-17.697, 4.459, 25.646], [-18.332, 1.517, 25.646], [-13.89, 7.99, 25.646], [-17.062, 7.401, 25.646], [-12.62, -0.248, 25.646], [-20.87, 3.871, 25.646], [-8.813, 3.282, 25.646]]}, "run_times": ["search of a film's placings with PET-MAD (120 atoms): 170 s on 16 vCPUs (AMD EPYC).", "r²SCAN+rVV10 relaxation of a slab, 5 runs (48 to 120 atoms): 100 to 461 s each on 16 vCPUs (AMD EPYC, Intel Xeon).", "r²SCAN+rVV10 levels of a slab (120 atoms): 142 s on 16 vCPUs (AMD EPYC)."]}